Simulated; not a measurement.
{"formula": "Pd3P", "space_group": "Pnma", "property": "relaxed structure and formation energy", "method": {"name": "r²SCAN", "program": "dft", "known_error": "On compounds other than oxides and halides in our tests, it missed measured formation enthalpies by 0.06 eV per atom and volumes by 1.6% on average. Its competing phases and elements may have used any of our builds. Put on one zero, their energies agreed within 0.13 meV per atom in nine of ten, but about one magnetic run in fifty ended in another state."}, "notes": ["A learned potential took the relaxation's first steps, and DFT finished it. No distortion of lower symmetry was looked for, except any that an order of spins or orbitals brings, so the crystal may be unstable against one.", "The hull is built from a list of measured and predicted phases of these elements, in the same method. Most of those were relaxed by a learned potential and then loosely by DFT, which in a few left the potential's cell as it was.", "In our tests the cohesive energies of 22 transition metals missed by 0.4 eV per atom on average, and a compound carries its elements' errors in proportion.", "The states at the Fermi level are averaged over about 0.1 eV.", "A label such as Pd1 counts that element's sites, in the structure's order.", "The formation energy is relative to fcc Pd (ferromagnetic in r²SCAN, unlike the real metal; the moments lower that metal by about 10 meV per Pd atom) and black P (measured enthalpies usually start from red P or else from white P, which lies higher)."], "values": {"formation_energy_eV_per_atom": -0.509, "energy_above_hull_meV_per_atom": 0, "cohesive_energy_eV_per_atom": 4.43, "band_gap_eV": 0.0, "states_at_fermi_level_per_eV_per_atom": 0.32, "unenhanced_sommerfeld_coefficient_mJ_per_K2_per_mol_of_atoms": 0.76, "density_g_per_cm3": 9.92, "volume_Å3_per_atom": 14.65, "magnetic_order": "none", "dimensions_of_bonding": 3, "is_polar": false, "nearest_neighbours_Å": {"Pd–P": 2.31}, "neighbours": {"Pd1": "2 P at 2.31 and 2.32 Å (135° apart) and 8 Pd at 2.84 to 2.98 Å", "Pd2": "3 P (1 at 2.33, 1 at 2.43 and 1 at 2.59 Å) and 8 Pd at 2.79 to 2.98 Å", "P": "8 Pd at 2.31 to 2.59 Å"}, "lowest_mixture_of_other_formulas": [{"formula": "Pd5P2", "space_group": "C2/c", "share_of_atoms": 0.583, "formation_energy_eV_per_atom": -0.492, "structure_is_from": "Alexandria"}, {"formula": "Pd4P", "space_group": "Pm", "share_of_atoms": 0.417, "formation_energy_eV_per_atom": -0.408, "structure_is_from": "the Materials Project"}], "energy_above_that_mixture_meV_per_atom": -52}, "measured": ["Measured at an unlisted temperature: a = 5.971 Å, b = 7.445 Å and c = 5.166 Å (Acta Chemica Scandinavica 14, 2246, 1960; COD 1539070). The relaxed volume is 2.0% larger. In the measured cell, the relaxed fractional coordinates put every atom within 0.03 Å of its measured place.", "Measured: band gap 0 eV (Fe3C type, oP16, a metal, no gap).", "Measured: density 10.275 g/cm³ (x-ray).", "Measured: volume 14.35 Å³/atom (diffraction)."], "structure": {"cell": {"a": 6.034, "b": 7.455, "c": 5.21}, "sites": [["Pd", "4c", 0.0277, 0.25, 0.1299], ["Pd", "8d", 0.1729, 0.0632, 0.6637], ["P", "4c", 0.3812, 0.25, 0.959]], "relaxed_in": "r²SCAN", "before_relaxation": {"source": "a measured one from the Crystallography Open Database", "space_group": "Pnma", "cell": {"a": 5.971, "b": 7.445, "c": 5.166}, "sites": [["Pd", "4c", 0.0264, 0.25, 0.13], ["Pd", "8d", 0.1763, 0.0636, 0.6627], ["P", "4c", 0.3834, 0.25, 0.955]]}}, "notes_on_the_results": {"notes": ["Through its 2 P, Pd1 shares corners with 14 Pd (Pd–P–Pd 71 to 143°). Through its 3 P, Pd2 shares edges with 2 Pd, and corners with 17 Pd (Pd–P–Pd 71 to 143°).", "Learned potentials relaxed some other structures of this formula and put them higher, and DFT didn't calculate them, so one may still be lower. The nearest are in space groups I-4 and Pmma, and are estimated to lie about 55 and 300 meV per atom higher.", "The relaxed crystal is itself among the listed phases, one from the Materials Project, and the Materials Project or the COD lists a sample in its space group.", "No lower state came from starting with parallel spins."]}, "run_times": {"relaxation_and_ground_state": ["r²SCAN single point, 2 runs (16 atoms): 12 s (144 k-points, light settings) and 19 s (54 k-points, spin-polarised) on 4 vCPUs (AMD EPYC).", "r²SCAN single point, 3 runs (16 atoms): from 9 s (144 k-points, spin-polarised, light settings) to 16 s (420 k-points) on 16 vCPUs (AMD EPYC), summing to 35 s.", "r²SCAN relaxation, 2 runs (16 atoms, 5 steps): 15 s (160 k-points) and 23 s (420 k-points) on 16 vCPUs (AMD EPYC).", "r²SCAN single point with band energies (16 atoms, 200 k-points, bands at 180 k-points): 17 s on 16 vCPUs (AMD EPYC).", "Together these used 26 vCPU-minutes."]}}